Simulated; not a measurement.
{"series": "Ions by the loss of MeCp from Mo(MeCp)(CO)ₙ(NO), in the gas", "what_changes": "the number of CO ligands, n", "about": "These values are gathered from the members' own records, and the series may have further members that aren't given here. A pair of members is compared in the methods that have both. The methods disagree on it if two put it in opposite orders, each by more than any stated margin, and it's otherwise too close to tell if one is within that margin. Signs are counted likewise. A percentage is null where the mean size is within the margin. Agreement between methods doesn't show that they're right.", "quantities": [{"quantity": "the threshold at 0 K of dissociative attachment, with the electron on what is lost, in eV", "methods_and_checks": ["A threshold is the least energy that an electron has to bring for the parts at rest, with no barrier or resonance calculated, and a negative one means that the step gives out energy. Single points in PySCF, in a triple-zeta basis with diffuse functions (quadruple zeta for CCSD(T)), on ωB97X-D3(BJ) structures, with a shared spin–orbit shift and, unless the value is vertical, zero-point energy. A member may never have been made. Each ion has the lowest form that any start reached. Other isomers weren't searched for, and may lie lower. Thresholds of attachment aren't checked against measurements."], "members": [{"member": "e⁻ + Mo(MeCp)(NO) → Mo(NO) + MeCp⁻", "note": "The methods disagree on the spin of Mo(MeCp)(NO): the singlet is lower in B2GP-PLYP-D3(BJ), by up to 0.90 eV. The relaxed Mo(MeCp)(NO) is taken as the triplet in every method. In the reference determinant of CCSD(T), Mo(MeCp)(NO) is a mixture of spins (⟨S²⟩ is 2.46, against 2.00 for a pure triplet), which makes CCSD(T) and B2GP-PLYP-D3(BJ) less sure. Its own record has more doubts.", "ωB97M-V": 1.99, "PBE0-D3(BJ)": 1.92, "r²SCAN-D4": 1.86, "B2GP-PLYP-D3(BJ)": 2.15, "CCSD(T)": 2.15}, {"member": "e⁻ + Mo(MeCp)(CO)(NO) → Mo(CO)(NO) + MeCp⁻", "note": "The double hybrid lies 1.04 eV outside the other functionals' range for this value. Either side may be wrong, as where one determinant describes a species badly. The quartet of Mo(CO)(NO) lies too close to its doublet to be sure of its spin. Its own record has more doubts.", "ωB97M-V": 2.96, "PBE0-D3(BJ)": 2.85, "r²SCAN-D4": 2.78, "B2GP-PLYP-D3(BJ)": 3.99}, {"member": "e⁻ + Mo(MeCp)(CO)2(NO) → Mo(CO)2(NO) + MeCp⁻", "note": "The double hybrid lies 0.89 eV outside the other functionals' range for this value. Either side may be wrong, as where one determinant describes a species badly. In the reference determinant of B2GP-PLYP-D3(BJ), Mo(CO)2(NO) is a mixture of spins (⟨S²⟩ is 1.24, against 0.75 for a pure doublet), which makes B2GP-PLYP-D3(BJ) less sure.", "ωB97M-V": 3.49, "PBE0-D3(BJ)": 3.36, "r²SCAN-D4": 3.26, "B2GP-PLYP-D3(BJ)": 4.39}], "agreement": {"margin": 0.05, "all methods": {"on_each_member's_sign": {"agree": 3, "disagree": 0}, "on_each_pair's_order": {"agree": 3, "disagree": 0}}, "PBE0-D3(BJ) against ωB97M-V": {"on_each_member's_sign": {"agree": 3, "disagree": 0}, "on_each_pair's_order": {"agree": 3, "disagree": 0}, "mean_difference": -0.103, "mean_absolute_difference_as_percent_of_the_mean_size": 3.7, "mean_absolute_difference_in_changes_between_members_as_percent_of_their_mean_size": 4.0}, "r²SCAN-D4 against ωB97M-V": {"on_each_member's_sign": {"agree": 3, "disagree": 0}, "on_each_pair's_order": {"agree": 3, "disagree": 0}, "mean_difference": -0.18, "mean_absolute_difference_as_percent_of_the_mean_size": 6.4, "mean_absolute_difference_in_changes_between_members_as_percent_of_their_mean_size": 6.7}, "B2GP-PLYP-D3(BJ) against ωB97M-V": {"on_each_member's_sign": {"agree": 3, "disagree": 0}, "on_each_pair's_order": {"agree": 3, "disagree": 0}, "mean_difference": 0.697, "mean_absolute_difference_as_percent_of_the_mean_size": 24.8, "mean_absolute_difference_in_changes_between_members_as_percent_of_their_mean_size": 58.0}}}, {"quantity": "the threshold at 0 K of dissociative ionisation, in eV", "methods_and_checks": ["A threshold is the least energy that an electron has to bring for the parts at rest, with no barrier or resonance calculated, and a negative one means that the step gives out energy. Single points in PySCF, in a triple-zeta basis with diffuse functions (quadruple zeta for CCSD(T)), on ωB97X-D3(BJ) structures, with a shared spin–orbit shift and, unless the value is vertical, zero-point energy. A member may never have been made. Each ion has the lowest form that any start reached. Other isomers weren't searched for, and may lie lower. The check that follows covers only the members that are marked as within it. On 16 measured thresholds of dissociative ionisation (of halomethanes, three hydrides and three carbonyls), ωB97M-V is off by a mean of 0.25 eV (2.1%), which passes the limit of 3% that was set beforehand, as do its trends."], "members": [{"member": "e⁻ + Mo(MeCp)(CO)(NO) → Mo(CO)(NO)⁺ + MeCp + 2 e⁻", "note": "The double hybrid lies 1.24 eV outside the other functionals' range for this value. Either side may be wrong, as where one determinant describes a species badly. In ωB97M-V, Mo(CO)(NO)⁺ is a mixture of spins (⟨S²⟩ is 2.25, against 2.00 for a pure triplet), and no energy is corrected for that.", "ωB97M-V": 11.45, "PBE0-D3(BJ)": 11.55, "r²SCAN-D4": 11.59, "B2GP-PLYP-D3(BJ)": 12.84}, {"member": "e⁻ + Mo(MeCp)(CO)2(NO) → Mo(CO)2(NO)⁺ + MeCp + 2 e⁻", "ωB97M-V": 11.65, "PBE0-D3(BJ)": 11.7, "r²SCAN-D4": 11.67, "B2GP-PLYP-D3(BJ)": 12.08}], "agreement": {"margin": 0.05, "all methods": {"on_each_member's_sign": {"agree": 2, "disagree": 0}, "on_each_pair's_order": {"agree": 0, "disagree": 1}}, "PBE0-D3(BJ) against ωB97M-V": {"on_each_member's_sign": {"agree": 2, "disagree": 0}, "on_each_pair's_order": {"agree": 1, "disagree": 0}, "mean_difference": 0.075, "mean_absolute_difference_as_percent_of_the_mean_size": 0.6, "mean_absolute_difference_in_changes_between_members_as_percent_of_their_mean_size": 25.0}, "r²SCAN-D4 against ωB97M-V": {"on_each_member's_sign": {"agree": 2, "disagree": 0}, "on_each_pair's_order": {"agree": 1, "disagree": 0}, "mean_difference": 0.08, "mean_absolute_difference_as_percent_of_the_mean_size": 0.7, "mean_absolute_difference_in_changes_between_members_as_percent_of_their_mean_size": 60.0}, "B2GP-PLYP-D3(BJ) against ωB97M-V": {"on_each_member's_sign": {"agree": 2, "disagree": 0}, "on_each_pair's_order": {"agree": 0, "disagree": 1}, "mean_difference": 0.91, "mean_absolute_difference_as_percent_of_the_mean_size": 7.9, "mean_absolute_difference_in_changes_between_members_as_percent_of_their_mean_size": 480.0}}}, {"quantity": "the threshold at 0 K of dissociative attachment, with the electron on what remains, in eV", "methods_and_checks": ["A threshold is the least energy that an electron has to bring for the parts at rest, with no barrier or resonance calculated, and a negative one means that the step gives out energy. Single points in PySCF, in a triple-zeta basis with diffuse functions (quadruple zeta for CCSD(T)), on ωB97X-D3(BJ) structures, with a shared spin–orbit shift and, unless the value is vertical, zero-point energy. A member may never have been made. Each ion has the lowest form that any start reached. Other isomers weren't searched for, and may lie lower. Thresholds of attachment aren't checked against measurements."], "members": [{"member": "e⁻ + Mo(MeCp)(CO)(NO) → Mo(CO)(NO)⁻ + MeCp", "note": "In ωB97M-V, Mo(CO)(NO)⁻ is a mixture of spins (⟨S²⟩ is 0.69, against 0.00 for a pure singlet), and no energy is corrected for that.", "ωB97M-V": 3.39, "PBE0-D3(BJ)": 3.18, "r²SCAN-D4": 3.02, "B2GP-PLYP-D3(BJ)": 3.7}, {"member": "e⁻ + Mo(MeCp)(CO)2(NO) → Mo(CO)2(NO)⁻ + MeCp", "ωB97M-V": 3.52, "PBE0-D3(BJ)": 3.24, "r²SCAN-D4": 3.05, "B2GP-PLYP-D3(BJ)": 3.51}], "agreement": {"margin": 0.05, "all methods": {"on_each_member's_sign": {"agree": 2, "disagree": 0}, "on_each_pair's_order": {"agree": 0, "disagree": 1}}, "PBE0-D3(BJ) against ωB97M-V": {"on_each_member's_sign": {"agree": 2, "disagree": 0}, "on_each_pair's_order": {"agree": 1, "disagree": 0}, "mean_difference": -0.245, "mean_absolute_difference_as_percent_of_the_mean_size": 7.1, "mean_absolute_difference_in_changes_between_members_as_percent_of_their_mean_size": 53.8}, "r²SCAN-D4 against ωB97M-V": {"on_each_member's_sign": {"agree": 2, "disagree": 0}, "on_each_pair's_order": {"agree": 0, "disagree": 0, "too_close_to_tell": 1}, "mean_difference": -0.42, "mean_absolute_difference_as_percent_of_the_mean_size": 12.2, "mean_absolute_difference_in_changes_between_members_as_percent_of_their_mean_size": 76.9}, "B2GP-PLYP-D3(BJ) against ωB97M-V": {"on_each_member's_sign": {"agree": 2, "disagree": 0}, "on_each_pair's_order": {"agree": 0, "disagree": 1}, "mean_difference": 0.15, "mean_absolute_difference_as_percent_of_the_mean_size": 4.6, "mean_absolute_difference_in_changes_between_members_as_percent_of_their_mean_size": 246.2}}}]}